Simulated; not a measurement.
{"material": "amorphous Er₂Si₂O₇ on 4H-SiC", "family": "amorphous insulators on GaN and silicon carbide", "design": {"channel": "4H-SiC", "host": "Er", "guest": "Si", "share": 0.5, "nitrogen": 0}, "what": "one cell of amorphous Er₂Si₂O₇", "formula": "Er20O70Si20", "method": "Quenched from the melt with the learned potential PET-MAD, which also gave the vibrations, and relaxed with its cell in r²SCAN (our DFT code). The gap with vibrations is from one snapshot, so its difference from the gap at rest is noisy. A gap is at Γ. It passes over one filled level for every 20 anions, and up to as many empty ones that are spread over fewer than ten atoms. The optical permittivity is from r²SCAN in VASP.", "check_against_measurements": {"summary": "Barriers for holes were compared with 18 photoemission values from three groups, mostly of simple oxides on GaN. A change of insulator within one group's values was 0.63 eV off, against 1.03 eV for predicting no change, but among the metal oxides alone it was hardly better than predicting no change. Barriers for electrons failed the same check (1.6 eV off, no better than no change), and oxynitrides, the interface's own dipole and the other properties are unchecked.", "properties": {"barrier for holes": {"bar": "missed, with an error in a change of 0.63 eV, where 0.5 was allowed and predicting no change gives 1.03", "least_change_taken_as_resolved": "0.65 eV"}}, "failed": {"barrier for electrons": "an error in a change of 1.63 eV, against a bar of 0.50 and 1.60 for predicting no change"}}, "known_limit": "Against 12 measured cases on GaN and SiC, ten of this method's conduction edges were within about 0.8 eV, as often high as low. MgO's was about 3 eV too low, and that of an oxide of Al and Ti 1.5 eV too high. So a change in the barrier for electrons between insulators was no better than predicting none. Where our DFT code holds a lanthanide's 4f shell in the core, it uses pslibrary's PAW files with an added f projector. That projector was set by agreement with VASP, so a repeat in VASP isn't wholly independent.", "caveats": ["The learned potential treated Er as Y. DFT has Er with its 4f shell in the core, so the edges leave out any 4f levels.", "By our own rule, a cell is partly crystallised if its cations' strongest Bragg peak is over half a perfect crystal's. Glassy ones have 0.15 to 0.4 of it, and some lie between.", "The hybrid's gaps of these glasses can miss those of real films by about 2 eV either way. Silica's is 9.9 eV against a measured 8.9 (Afanas'ev and Stesmans, 2000), and MgO's barriers on GaN are 2.3 eV for holes and 0.1 for electrons, against a measured 1.2 and 2.8 (Supardan and colleagues, 2019)."], "quench_ps": 14.1, "partly_crystallised": false, "density_g_cm3": 5.609, "optical_permittivity_zz": 2.954, "gap_ev": {"r2scan": 4.743, "hse06": 5.798, "dielectric_dependent_pbe0": 7.387, "dielectric_dependent_pbe0_with_vibrations": 7.154}, "cations": {"Er": {"anions_around": 6.6, "median_bond_angstrom": 2.27}, "Si": {"anions_around": 4.0, "median_bond_angstrom": 1.629}}, "largest_force_left_ev_angstrom": 0.046, "structure_from_learned_potential": {"lattice_angstrom": [[11.498, 0.0, 0.0], [0.0, 11.498, 0.0], [0.0, 0.0, 11.498]], "sites_fractional": [["Er", 0.6203, 0.8821, 0.3266], ["O", 0.4834, 0.9533, 0.4494], ["O", 0.659, 0.5546, 0.4922], ["Si", 0.9407, 0.2349, 0.5936], ["O", 0.1506, 0.3404, 0.1827], ["Si", 0.0505, 0.3807, 0.9377], ["O", 0.955, 0.0234, 0.9264], ["O", 0.0044, 0.8089, 0.2987], ["Si", 0.5522, 0.6398, 0.7502], ["O", 0.9986, 0.7123, 0.5461], ["O", 0.7694, 0.7575, 0.2542], ["O", 0.7474, 0.2308, 0.1333], ["O", 0.6368, 0.2917, 0.7069], ["Si", 0.3055, 0.3337, 0.6211], ["O", 0.2773, 0.2321, 0.7145], ["Er", 0.8628, 0.9911, 0.7619], ["O", 0.2291, 0.9953, 0.5403], ["Si", 0.6125, 0.1481, 0.6745], ["O", 0.9585, 0.2452, 0.2042], ["O", 0.6658, 0.5478, 0.2719], ["Si", 0.1761, 0.5129, 0.7567], ["O", 0.2359, 0.4545, 0.6431], ["O", 0.408, 0.6494, 0.1146], ["Si", 0.6361, 0.2874, 0.0704], ["O", 0.649, 0.6592, 0.0778], ["Er", 0.3585, 0.6338, 0.2968], ["O", 0.7484, 0.1206, 0.8962], ["Er", 0.4774, 0.3478, 0.3481], ["O", 0.8602, 0.5792, 0.1488], ["Si", 0.1292, 0.75, 0.249], ["O", 0.4418, 0.5227, 0.4345], ["O", 0.348, 0.0683, 0.9549], ["Si", 0.2849, 0.3723, 0.1453], ["Er", 0.5193, 0.797, 0.0207], ["Si", 0.72, 0.4787, 0.3859], ["O", 0.4477, 0.1576, 0.3338], ["Er", 0.9002, 0.1809, 0.0039], ["Er", 0.1426, 0.078, 0.679], ["O", 0.4905, 0.65, 0.8749], ["O", 0.4487, 0.3669, 0.8554], ["O", 0.6485, 0.0701, 0.3722], ["O", 0.5617, 0.1682, 0.0225], ["Er", 0.2928, 0.2591, 0.912], ["O", 0.2199, 0.7598, 0.357], ["O", 0.0184, 0.9314, 0.6556], ["Si", 0.0953, 0.2045, 0.2091], ["Er", 0.2422, 0.6645, 0.0025], ["O", 0.6631, 0.7268, 0.7483], ["O", 0.9203, 0.831, 0.0922], ["O", 0.2192, 0.7704, 0.6079], ["Er", 0.7861, 0.4165, 0.7826], ["Er", 0.5077, 0.501, 0.0099], ["O", 0.1245, 0.6128, 0.2142], ["Er", 0.0908, 0.9345, 0.0138], ["O", 0.8306, 0.9692, 0.2707], ["O", 0.0824, 0.4159, 0.4081], ["Er", 0.8001, 0.1701, 0.3173], ["O", 0.8926, 0.3613, 0.6303], ["O", 0.6711, 0.3467, 0.3801], ["O", 0.0493, 0.5618, 0.7254], ["O", 0.5157, 0.7254, 0.4016], ["Si", 0.7356, 0.6324, 0.1839], ["Si", 0.1442, 0.2947, 0.4418], ["O", 0.4431, 0.3679, 0.6241], ["O", 0.334, 0.2442, 0.114], ["O", 0.0976, 0.2552, 0.9822], ["O", 0.1862, 0.9668, 0.8396], ["O", 0.5919, 0.9527, 0.9489], ["Si", 0.7946, 0.6739, 0.7646], ["Er", 0.9995, 0.4655, 0.2315], ["O", 0.8811, 0.7799, 0.7958], ["O", 0.3395, 0.4415, 0.2538], ["O", 0.594, 0.501, 0.7438], ["O", 0.9549, 0.152, 0.7061], ["O", 0.3969, 0.9331, 0.7563], ["Si", 0.5217, 0.0868, 0.4331], ["O", 0.8593, 0.4896, 0.3816], ["Er", 0.0958, 0.858, 0.4884], ["Er", 0.9305, 0.6639, 0.9873], ["O", 0.0858, 0.7514, 0.9317], ["Er", 0.9651, 0.5348, 0.5483], ["O", 0.1165, 0.0854, 0.1415], ["Er", 0.0822, 0.7581, 0.7333], ["O", 0.0432, 0.496, 0.0194], ["O", 0.4901, 0.663, 0.6221], ["O", 0.1528, 0.399, 0.8395], ["O", 0.1387, 0.1928, 0.3443], ["Si", 0.3249, 0.9509, 0.873], ["O", 0.6627, 0.3776, 0.9653], ["O", 0.3377, 0.8401, 0.962], ["Si", 0.6141, 0.0841, 0.9123], ["O", 0.3048, 0.4465, 0.0269], ["O", 0.5414, 0.1194, 0.7944], ["O", 0.5108, 0.9109, 0.1825], ["O", 0.5284, 0.1545, 0.5579], ["Si", 0.8836, 0.8486, 0.2255], ["O", 0.1818, 0.8148, 0.1386], ["O", 0.0846, 0.2453, 0.5616], ["Er", 0.367, 0.8728, 0.5861], ["O", 0.7955, 0.5879, 0.8792], ["O", 0.5443, 0.357, 0.1535], ["Er", 0.4241, 0.0783, 0.1362], ["O", 0.2829, 0.305, 0.4825], ["O", 0.8182, 0.5787, 0.6655], ["O", 0.2478, 0.6119, 0.8205], ["Si", 0.5312, 0.6156, 0.4906], ["O", 0.8845, 0.1845, 0.4773], ["O", 0.7193, 0.0646, 0.6557], ["Si", 0.5237, 0.3763, 0.7382], ["O", 0.9182, 0.3482, 0.8993]]}, "structure_after_r2scan": {"lattice_angstrom": [[11.7, 0.119, 0.208], [0.119, 11.232, -0.123], [0.208, -0.123, 11.33]], "sites_fractional": [["Er", 0.5956, 0.8601, 0.3146], ["O", 0.4823, 0.9536, 0.4465], ["O", 0.6503, 0.5605, 0.5002], ["Si", 0.9396, 0.2337, 0.5916], ["O", 0.1441, 0.341, 0.1802], ["Si", 0.0412, 0.371, 0.9345], ["O", 0.964, 0.0198, 0.9164], ["O", 0.0147, 0.8285, 0.3014], ["Si", 0.5512, 0.6385, 0.7553], ["O", 0.0031, 0.7105, 0.5475], ["O", 0.7899, 0.7896, 0.2788], ["O", 0.7469, 0.239, 0.1306], ["O", 0.6419, 0.2847, 0.7074], ["Si", 0.31, 0.3233, 0.6164], ["O", 0.2791, 0.2225, 0.712], ["Er", 0.8682, 0.9863, 0.7613], ["O", 0.2261, 0.9943, 0.5416], ["Si", 0.6265, 0.1378, 0.6702], ["O", 0.9512, 0.2652, 0.212], ["O", 0.6763, 0.577, 0.2827], ["Si", 0.1756, 0.5068, 0.7556], ["O", 0.2417, 0.4485, 0.6402], ["O", 0.407, 0.6407, 0.115], ["Si", 0.6398, 0.2986, 0.0691], ["O", 0.66, 0.7248, 0.1163], ["Er", 0.3556, 0.629, 0.3001], ["O", 0.7518, 0.0966, 0.9062], ["Er", 0.4804, 0.3486, 0.3397], ["O", 0.8649, 0.5971, 0.155], ["Si", 0.1312, 0.756, 0.2437], ["O", 0.4392, 0.517, 0.4377], ["O", 0.3464, 0.0688, 0.9477], ["Si", 0.2783, 0.3665, 0.1487], ["Er", 0.5098, 0.7909, 0.0287], ["Si", 0.7195, 0.4893, 0.3887], ["O", 0.4698, 0.159, 0.3263], ["Er", 0.904, 0.1676, 0.0156], ["Er", 0.1363, 0.0785, 0.6834], ["O", 0.4909, 0.644, 0.8851], ["O", 0.4448, 0.357, 0.8506], ["O", 0.6584, 0.045, 0.3556], ["O", 0.5644, 0.1836, 0.018], ["Er", 0.2852, 0.254, 0.9098], ["O", 0.2202, 0.7573, 0.3508], ["O", 0.0244, 0.9272, 0.6583], ["Si", 0.0818, 0.208, 0.21], ["Er", 0.242, 0.6672, 0.0017], ["O", 0.6596, 0.7264, 0.7586], ["O", 0.9325, 0.832, 0.0929], ["O", 0.221, 0.7653, 0.6034], ["Er", 0.7827, 0.415, 0.7917], ["Er", 0.4839, 0.4854, 0.0012], ["O", 0.1193, 0.6172, 0.203], ["Er", 0.0935, 0.9335, 0.0064], ["O", 0.8688, 0.0114, 0.241], ["O", 0.083, 0.4192, 0.4106], ["Er", 0.7961, 0.1772, 0.3165], ["O", 0.8912, 0.3622, 0.6371], ["O", 0.669, 0.3568, 0.3715], ["O", 0.0524, 0.5606, 0.7242], ["O", 0.4941, 0.7245, 0.4105], ["Si", 0.7507, 0.6662, 0.2013], ["Si", 0.1448, 0.2938, 0.4414], ["O", 0.4466, 0.3543, 0.6185], ["O", 0.3325, 0.2367, 0.1151], ["O", 0.0949, 0.2458, 0.9773], ["O", 0.1924, 0.9648, 0.8331], ["O", 0.565, 0.9663, 0.9792], ["Si", 0.7915, 0.6754, 0.7731], ["Er", 0.9954, 0.4713, 0.2336], ["O", 0.8792, 0.7807, 0.7995], ["O", 0.3322, 0.4374, 0.2573], ["O", 0.5915, 0.496, 0.7411], ["O", 0.9525, 0.1471, 0.702], ["O", 0.4044, 0.9242, 0.7483], ["Si", 0.5367, 0.0813, 0.4238], ["O", 0.8572, 0.4941, 0.3882], ["Er", 0.1006, 0.8553, 0.4892], ["Er", 0.936, 0.664, 0.9869], ["O", 0.0893, 0.7479, 0.9276], ["Er", 0.9627, 0.5325, 0.5523], ["O", 0.086, 0.0871, 0.1343], ["Er", 0.0834, 0.7559, 0.7294], ["O", 0.0301, 0.4895, 0.0188], ["O", 0.4839, 0.6642, 0.6329], ["O", 0.1448, 0.3904, 0.8345], ["O", 0.1343, 0.1904, 0.3399], ["Si", 0.3277, 0.9465, 0.8656], ["O", 0.659, 0.3875, 0.9599], ["O", 0.3372, 0.8348, 0.9556], ["Si", 0.616, 0.0818, 0.9169], ["O", 0.2968, 0.4392, 0.0264], ["O", 0.5552, 0.1042, 0.7917], ["O", 0.4771, 0.9003, 0.1896], ["O", 0.5508, 0.1484, 0.5513], ["Si", 0.8994, 0.8736, 0.2266], ["O", 0.1852, 0.821, 0.1326], ["O", 0.0825, 0.2442, 0.5618], ["Er", 0.3627, 0.8728, 0.5778], ["O", 0.7949, 0.5907, 0.8895], ["O", 0.5444, 0.3716, 0.1537], ["Er", 0.4373, 0.0733, 0.119], ["O", 0.2822, 0.2942, 0.4773], ["O", 0.8165, 0.5773, 0.6707], ["O", 0.2499, 0.6005, 0.8234], ["Si", 0.5204, 0.6134, 0.4977], ["O", 0.8834, 0.1891, 0.4731], ["O", 0.7346, 0.0544, 0.6506], ["Si", 0.5249, 0.3682, 0.7325], ["O", 0.9116, 0.3341, 0.902]]}, "run_times": ["r²SCAN and HSE06 on the channel's crystal in our DFT code (8 atoms): 8 s on 16 vCPUs (Intel Xeon).", "melt, quench and vibrations of the glass with PET-MAD, 6 runs (110 atoms): 1,765 to 1,879 s each on 4 vCPUs (AMD EPYC).", "r²SCAN relaxation of the glass in our DFT code, 6 runs (110 atoms): 159 to 420 s each on 16 vCPUs (AMD EPYC, Intel Xeon).", "levels of the glass in our DFT code, once with HSE06 and twice with dielectric-dependent PBE0, 6 runs (110 atoms): 327 to 532 s each on 16 vCPUs (AMD EPYC, Intel Xeon).", "melt and quench of the insulator on the channel with PET-MAD, 10 runs (279 atoms): 1,216 to 1,776 s each on 16 vCPUs (AMD EPYC).", "r²SCAN relaxation of the stack in our DFT code, 10 runs (375 atoms): 235 to 571 s each on 16 vCPUs (AMD EPYC, Intel Xeon)."]}